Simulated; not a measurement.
{"formula": "Ba6YCu3O11", "space_group": "Cm", "property": "effective masses", "method": {"name": "r²SCAN without spin–orbit coupling or phonons, as the bare bands' conductivity masses, averaged over each edge's carriers at 300 K", "program": "The DFT code and BoltzTraP2 26.3.1", "known_error": "Our tests don't cover masses that fail their checks, or that are from a gap under 0.1 eV."}, "notes": ["Carrier masses, by BoltzTraP2 on the DFT code's bands in r²SCAN without spin–orbit coupling, whose gap is 0.21 eV. They are averaged over the carriers in all of a band edge's valleys at 300 K, with one relaxation time. The figures in these notes are only a guide, and aren't given as values.", "Values are capped at 50 mₑ. A heavier mass is only rough, and the interpolation's noise can make it far too light.", "The calculated cell is nearly 4 copies of a smaller one. That folds the bands, so the next band can be the same one, brought from another wavevector.", "The remaining notes are on the crystal's structure and ground state.", "r²SCAN can choose the wrong magnetic order, or give one to a crystal that really has none."], "caution": "Some of these results are doubtful; see the notes after them.", "values": {"electron_mass_mₑ": null, "hole_mass_mₑ": null}, "structure": {"cell": {"a": 22.136, "b": 4.038, "c": 8.074, "beta": 100.5}, "sites": [["Ba", "2a", 0, 0, 0], ["Ba", "2a", 0.0003, 0, 0.4938], ["Ba", "2a", 0.1802, 0, 0.087], ["Ba", "2a", 0.1797, 0, 0.5863], ["Ba", "2a", 0.8083, 0, 0.4003], ["Ba", "2a", 0.8084, 0, 0.9014], ["Y", "2a", 0.401, 0, 0.697], ["Cu", "2a", 0.3906, 0, 0.192], ["Cu", "2a", 0.5971, 0, 0.295], ["Cu", "2a", 0.5974, 0, 0.7957], ["O", "2a", 0.3002, 0, 0.1468], ["O", "2a", 0.2976, 0, 0.6456], ["O", "2a", 0.3989, 0, 0.4187], ["O", "2a", 0.3989, 0, 0.9736], ["O", "2a", 0.5132, 0, 0.2531], ["O", "2a", 0.5141, 0, 0.754], ["O", "2a", 0.5966, 0, 0.0457], ["O", "2a", 0.5962, 0, 0.5441], ["O", "2a", 0.684, 0, 0.8402], ["O", "2a", 0.6842, 0, 0.3372], ["O", "2a", 0.92, 0, 0.7071]], "relaxed_in": "r²SCAN", "starting_structure": "a calculated one from the Alexandria database"}, "ground_state": {"method": "r²SCAN", "program": "dft", "energy_above_hull_meV_per_atom": 47, "magnetic_order": "antiferromagnetic"}, "notes_on_the_results": {"notes": ["Electrons: 0.064 mₑ along c, 24.7 along b and 67 normal to the bc plane, with a harmonic mean of 0.19. Their density-of-states mass, with all bands and valleys, is 3.63 mₑ. At the edge's own wavevector, the next band of its spin lies 0.97 eV higher. Among the states within 0.1 eV of the edge, that vertical distance falls to about 0.84 eV.", "Holes: 0.10 mₑ along c, 16.7 along b and 40.3 normal to the bc plane, with a harmonic mean of 0.31. Their density-of-states mass, with all bands and valleys, is 4.59 mₑ. At the edge's own wavevector, the next band of its spin lies 0.17 eV lower. Among the states within 0.1 eV of the edge, that vertical distance falls to about 0.07 eV.", "The interpolation failed our checks on a uniform k-mesh of 80 points, so these masses are from one of 252, with any finer points near the band edges.", "These masses aren't settled, since they fail our usual checks: the holes' interpolated slopes are too far from the calculated ones.", "The remaining notes are on the crystal's structure and ground state.", "Without a U, the gap in r²SCAN of a compound with moments on an open d shell can be several times too narrow."]}, "run_times": {"this_property": ["r²SCAN single point with band energies, 48 runs (42 atoms, 144 k-points, spin-polarised): from 6.2 min (bands at 42 k-points) to 15 min (bands at 239 k-points) on 16 vCPUs (AMD EPYC), summing to 8.8 h.", "BoltzTraP2, band interpolation and Boltzmann transport (42 atoms, 18 bands, 663 irreducible k-points): 30 s on 4 vCPUs (Intel Xeon).", "BoltzTraP2, band interpolation and Boltzmann transport (42 atoms, 18 bands, 2,068 irreducible k-points): 2.4 min on 32 vCPUs (Intel Xeon).", "Together these used 142 vCPU-hours."]}}